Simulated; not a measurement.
{"formula": "Mg3Fe2O5", "space_group": "P-1", "property": "band gap and magnetic moments under pressure", "method": {"name": "r²SCAN+U (U = 2.5 eV on Fe), from cells of slightly less and more volume with the shape and atoms relaxed, at 0 K", "program": "dft", "known_error": "In our tests of r²SCAN on nine mostly stiff crystals without moments, the gap's dE/d ln V was on average 1.0 eV from the measured one and its dE/dP 7 meV per GPa, though a soft crystal's error per GPa can be many times that, and those tests say nothing of a magnet's slopes."}, "notes": ["The remaining notes are on the crystal's structure and ground state.", "The crystal's structure is within 0.1 Å of space group C2/m.", "In our tests on oxides, the gap in r²SCAN with a U missed measured ones by 0.5 eV on average, and was about as often too wide as too narrow.", "r²SCAN+U can choose the wrong magnetic order, or give one to a crystal that really has none."], "caution": "The crystal's structure or ground state is in some doubt; see the notes after the results.", "structure": {"cell": {"a": 4.204, "b": 5.233, "c": 5.254, "alpha": 80.08, "beta": 65.77, "gamma": 66.64}, "sites": [["Mg", "1a", 0, 0, 0], ["Mg", "2i", 0.2025, 0.3952, 0.1967], ["Fe", "2i", 0.4016, 0.7956, 0.4025], ["O", "1d", 0.5, 0, 0], ["O", "2i", 0.0914, 0.2129, 0.6031], ["O", "2i", 0.2897, 0.6112, 0.8141]], "relaxed_in": "r²SCAN+U (U = 2.5 eV on Fe)", "starting_structure": "a calculated one from the Materials Project"}, "values": {"gap_slope_with_pressure_meV_per_GPa": 29.7, "gap_slope_with_log_volume_eV": -5.05, "least_direct_gap_slope_with_log_volume_eV": -5.11, "log_moment_slope_with_log_volume": 0.05, "hydrostatic_bulk_modulus_GPa": 170}, "measured": ["Measured on Mg0.6Fe0.4O (alloy, NaCl-type cubic, Fm-3m): bulk modulus 157 GPa (300 K, hydrostatic static compression).", "Measured on Mg0.6Fe0.4O (alloy, rocksalt, Fm-3m): bulk modulus 166 GPa (300 K, neutron powder diffraction)."], "ground_state": {"method": "r²SCAN+U", "program": "dft", "energy_above_hull_meV_per_atom": 16, "band_gap_eV": 2.62, "magnetic_order": "antiferromagnetic"}, "notes_on_the_results": {"notes": ["With 2% less and more volume (steps of 0.02 in ln V), and the shape and atoms relaxed, in the same magnetic order, the pressure changes by +3.55 and −3.25 GPa, which is a bulk modulus of 170 GPa. Each 1% of volume changes a by 0.23%, b by 0.37% and c by 0.34%, and the angles too.", "The r²SCAN+U gap changes by +102 meV when squeezed and by −100 meV when stretched, so dE/d ln V is −5.05 eV and dE/dP is 29.7 meV per GPa.", "The least direct gap changes by +103 meV when squeezed and by −101 meV when stretched, so its dE/d ln V is −5.11 eV and its dE/dP is 30.1 meV per GPa.", "The integral of the spin density's size, which is 0.77 μB per atom, changes by −0.10% when squeezed and by +0.10% when stretched, so d ln m/d ln V is 0.05.", "The remaining notes are on the crystal's structure and ground state.", "Learned potentials relaxed some other structures of this formula and put them higher, and DFT didn't calculate them, so one may still be lower.", "The lowest calculated mixture of competing phases rests on the fitted energy of Fe, with which that metal's compounds are usually off by 0.1 eV for each of its atoms, and seldom by over 0.3. Alloys and other metal-rich compounds of Fe are left out in r²SCAN+U, and one of them might lower the mixture."]}, "run_times": {"this_property": ["r²SCAN+U relaxation in a fixed cell, 11 runs (20 atoms, 216 k-points, spin-polarised): from 28 s (1 step) to 67 s (3 steps) on 16 vCPUs (AMD EPYC), summing to 8.7 min.", "r²SCAN+U single point with band energies, 3 runs (20 atoms, 216 k-points, bands at 108 k-points, spin-polarised): 22 to 26 s each on 16 vCPUs (AMD EPYC), summing to 73 s.", "Together these used 2.6 vCPU-hours."]}}